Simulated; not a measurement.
{"formula": "BaLaCuSeS2", "space_group": "Cmcm", "property": "large polarons", "method": {"name": "r²SCAN+rVV10, by Fröhlich's model and Feynman's solution of it, from the band masses, the Born charges and the vibrations at Γ, with the response to a field in r²SCAN", "program": "dft", "known_error": "In our tests on six simple semiconductors and halides, the electrons' coupling lay within 20% of the value that follows from measurements in five (listed by Devreese, arXiv:cond-mat/0004497) and was half of it in CuCl (whose measured phonon we took from memory), and holes, edges of d or f bands and compounds of Pb, Bi or Po weren't tested."}, "notes": ["Spin–orbit coupling is left out. Where an edge is made of the levels of Se, other than s levels, it can change that carrier's mass severalfold, and the other values change with the mass.", "Masses are in electron masses, at the polar phonons' energy from each band edge, and α is the Fröhlich coupling. The model leaves out short-range forces, which can trap a carrier whatever its α.", "Here k is in the reciprocal vectors of the cell that is given.", "The remaining notes are on the crystal's structure and ground state.", "r²SCAN+rVV10 puts Cu's and Ag's filled d levels too high, so such a compound's gap is typically 0.6 to 1.1 eV too narrow, and can close."], "values": {"electron_frohlich_coupling": 1.86, "electron_polaron_binding_meV": 51, "electron_polaron_mass_m_e": 1.0, "hole_frohlich_coupling": 2.22, "hole_polaron_binding_meV": 61, "hole_polaron_mass_m_e": 1.6, "mean_longitudinal_polar_phonon_meV": 27}, "structure": {"cell": {"a": 4.173, "b": 13.638, "c": 11.053}, "sites": [["Ba", "4c", 0, 0.2444, 0.25], ["La", "4a", 0, 0, 0], ["Cu", "4c", 0, 0.5321, 0.25], ["Se", "4c", 0, 0.9252, 0.25], ["S", "8f", 0, 0.3683, 0.5791]], "relaxed_in": "r²SCAN+rVV10", "starting_structure": "a calculated one from the Open Quantum Materials Database"}, "ground_state": {"method": "r²SCAN+rVV10", "program": "dft", "energy_above_hull_meV_per_atom": 27, "magnetic_order": "none"}, "notes_on_the_results": {"notes": ["ε∞ is 6.01 and ε₀ is 13.6, and 1/ε∞ − 1/ε₀, as a mean over directions, is 0.0926. The longitudinal polar modes that screen most lie between 15 and 35 meV.", "Electrons, at the zone-boundary point k = (0, 1, 0): the conductivity mass is 0.70, and α uses ⟨√m⟩² = 0.75. Summed over the polar modes, α is 1.86, and with a mean phonon of 27 meV the length √(ħ/2mω) is 13.8 Å. The polaron is bound by 50.8 meV, and its mass is 1.0.", "Holes, at Γ: the conductivity mass is 0.89, and α uses ⟨√m⟩² = 1.1. Summed over the polar modes, α is 2.22, and with a mean phonon of 26 meV the length √(ħ/2mω) is 11.7 Å. The polaron is bound by 60.6 meV, and its mass is 1.6. With the band's anisotropy, the coupling is taken to add to the polaron's mass as α = 2.76 would in a round band. By direction and band, the masses run from about 0.36 to 2.3 or more, so one mass stands for them only roughly."]}, "run_times": {"this_property": ["r²SCAN+rVV10 finite-difference Γ-point phonons with their ground state (12 atoms, 81 k-points): 1.7 min on 16 vCPUs (AMD EPYC).", "r²SCAN DFPT permittivity and Born charges with their ground state (12 atoms, 81 k-points, further k-points of its own for the field's response): 33 s on 16 vCPUs (AMD EPYC).", "r²SCAN+rVV10 single point with band energies, 2 runs (12 atoms, 40 k-points, bands at 56 k-points): 11 s each on 16 vCPUs (AMD EPYC).", "Together these used 42 vCPU-minutes."]}}